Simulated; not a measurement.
{"formula": "Sr5NbN4F2", "space_group": "Amm2", "property": "refractive index and optical absorption", "method": {"name": "r²SCAN by independent particles, moved to HSE06's gap, without excitons, local fields, phonons or spin–orbit coupling", "program": "dft", "known_error": "We have no test on magnets, and in our tests on 54 other crystals with direct gaps over 1.2 eV, it missed the refractive index measured below the gap by 3% on average."}, "notes": ["In a magnet one shift for all transitions is crude, and those within an ion's own shell, which colour many such crystals, are missing.", "The onsets share the error of HSE06's gap. We have no test on such magnets, and in our tests on 44 magnetic insulators of 3d metals HSE06 missed the measured gap by 0.7 eV on average.", "The remaining notes are on the crystal's structure and ground state.", "r²SCAN can choose the wrong magnetic order, or give one to a crystal that really has none."], "caution": "Some of these results are doubtful; see the notes after them.", "structure": {"cell": {"a": 7.379, "b": 10.075, "c": 6.094}, "sites": [["Sr", "2a", 0, 0, 0], ["Sr", "8f", 0.2716, 0.1768, 0.4974], ["Nb", "2b", 0.5, 0, 0.0069], ["N", "4c", 0.2867, 0, 0.1982], ["N", "4e", 0.5, 0.1602, 0.8193], ["F", "4d", 0, 0.2267, 0.7985]], "relaxed_in": "r²SCAN", "starting_structure": "a calculated one from the Alexandria database"}, "values": {"refractive_index_at_long_wavelengths": 2.4, "electronic_permittivity": 5.78, "refractive_index_at_589_nm": 1.96, "refractive_index_at_589_nm_by_polarisation": {"along a": 1.58, "along b": 2.08, "along c": 2.24}, "birefringence_at_long_wavelengths": 0.172, "birefringence_at_589_nm": 0.659, "abbe_number": null, "onset_of_direct_absorption_at_1_per_μm_eV": 1.35, "onset_above_band_gap_eV": 0.37, "onset_of_direct_absorption_at_10_per_μm_eV": 1.51, "direct_absorption_at_589_nm_per_μm": 6.7, "efficiency_of_an_ideal_solar_cell_0.5_μm_thick_by_direct_absorption_percent": 21.5}, "ground_state": {"method": "r²SCAN", "program": "dft", "energy_above_hull_meV_per_atom": 72, "magnetic_order": "antiferromagnetic"}, "notes_on_the_results": {"notes": ["Every transition is moved up by 0.32 eV, which makes the least direct gap 1.34 eV, as in HSE06. The band gap in HSE06 is 0.98 eV, and without phonons nothing is absorbed between the two.", "The transition across r²SCAN's least direct gap is weak: its Kane energy 2|p|²/m is 0.62 eV, as a mean over polarisations (1.9 along a, 0.00 along b and 0.00 along c). No transition at that point up to 3.0 eV higher has a mean Kane energy of 1 eV.", "Some polarisation reaches 1 per μm at 1.34 eV, and at 1.51 eV all of them do, a spread of 0.17 eV. By axis, it is first reached at 1.34 eV along a, 1.45 eV along b and 1.51 eV along c.", "Up to 8 eV, the mean ε₂, smoothed by 0.1 eV, has peaks of 6.1 at 1.6 eV, 1.0 at 2.7 eV and 6.7 at 5.3 eV.", "Light of 589 nm lies above the direct gap, so the index there is the real part of a complex one, which we haven't tested and which can change fast with the wavelength. The mean index rises by 0.3353 from 656 to 486 nm, for an Abbe number of 2.9, which doesn't count, since the crystal absorbs at or near those wavelengths.", "The mean indices, the absorption, its onsets and the efficiency are from n and k averaged over the three principal polarisations, whose permittivities are the eigenvalues of the complex tensor. The electronic permittivity is the mean of those eigenvalues in the static limit, and so needn't be the mean index squared. At 589 nm the three polarisations have indices of 1.58, 2.08 and 2.24, and coefficients 4πk/λ of 11, 4.8 and 4.6 per μm. Where the polarisations differ much, a real film or powder can be far from their mean, depending on its grains' size and orientation.", "Sunlight (AM1.5G) offers 49.2 mA/cm² above the band gap of 0.98 eV, of which a film 500 nm thick on a mirror, with no reflection at its front, absorbs 34.1 by direct transitions. With only the radiative loss of a perfect absorber with that gap, a film's efficiency would be 21.5%. With so indirect a gap a real film also absorbs with a phonon's help, as silicon does, and could be far more efficient.", "The remaining notes are on the crystal's structure and ground state.", "Each spin is spread over several atoms or lies between them. The spin density's absolute value adds up to 0.93 μB per formula unit, and the moments within atomic spheres, without their signs, to 0.15. The state that counts as parallel spins has a net moment of 1.00 μB per formula unit."]}, "run_times": {"this_property": ["HSE06 single point with band energies (24 atoms, 18 k-points, bands at 8 k-points, spin-polarised): 2.0 min on 16 vCPUs (Intel Xeon).", "PBEsol+U single point (24 atoms, 8 k-points, spin-polarised): 15 s on 4 vCPUs (Intel Xeon).", "HSE06 single point (24 atoms, 18 k-points, spin-polarised): 4.8 min on 16 vCPUs (Intel Xeon).", "r²SCAN single point with independent-particle optics, 2 runs (24 atoms, 90 k-points, spin-polarised): 8.6 min (1 k-point for the optics, 93 empty bands) and 59 min (149 empty bands, k·p interpolation between the k-points) on 4 vCPUs (Intel Xeon).", "Together these used 6.3 vCPU-hours."]}}